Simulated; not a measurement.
{"formula": "LaCu2", "space_group": "P6/mmm", "property": "relaxed structure and ground state", "method": {"name": "PBEsol", "program": "VASP 6.6.1", "in_general": "The crystal is relaxed with density functional theory in VASP, a plane-wave PAW code, using PBEsol, a GGA functional, with spin. DFT starts from a learned potential's guess (PET-MAD or PET-OMat) where that lies near the starting structure, and from the starting structure too where the guess goes far. A few collinear magnetic orders are tried wherever a moment survives, and the relaxation keeps the starting symmetry unless such an order lowers it. All this is at 0 K, for perfectly ordered crystals, without zero-point energy, spin–orbit coupling, a Hubbard U or long-range dispersion forces. VASP gives the energies, forces and stresses, and our own optimiser moves the atoms and the cell, with the stress corrected for the finite cutoff."}, "structure": {"cell": {"a": 4.27, "c": 3.769}, "sites": [["La", "1a", 0, 0, 0], ["Cu", "2d", "1/3", "2/3", 0.5]], "relaxed_in": "PBEsol", "starting_structure": "a measured one from the Crystallography Open Database", "before_relaxation": {"space_group": "P6/mmm", "cell": {"a": 4.345, "c": 3.819}, "sites": [["La", "1a", 0, 0, 0], ["Cu", "2d", "1/3", "2/3", 0.5]]}}, "values": {"volume_Å3_per_atom": 19.84, "density_g_per_cm3": 7.42, "formation_energy_eV_per_atom": -0.167, "band_gap_eV": 0.0, "magnetic_order": "none"}, "measured": ["Measured at an unlisted temperature: a = 4.345 Å and c = 3.819 Å (Cirafici and Palenzona, Journal of the Less-Common Metals 53, 199, 1977; COD 1524225). The relaxed volume is 4.7% smaller."], "notes_on_the_results": {"notes": ["Relaxed LaCu₂: space group P6/mmm, 3 atoms in the primitive cell, 19.84 Å³ per atom, 7.42 g/cm³", "Neighbours: La has 12 Cu at 3.10 Å and 2 La at 3.77 Å. Cu has 3 Cu at 2.47 Å and 6 La at 3.10 Å.", "Formation energy: −0.167 eV per atom, from double hcp La (space group P6_3/mmc) and fcc Cu (space group Fm-3m).", "Magnetism: no moments. No lower state came from starting with parallel spins.", "Band gap (PBEsol): none, so it is a metal. The density of states at the Fermi level, averaged over about 0.1 eV, is 0.61 per eV per atom."]}, "run_times": {"this_calculation": ["VASP, PBEsol single point, 3 runs (3 atoms, light settings): from 15 s (5×5×5 k-mesh, spin-polarised) to 20 s (576 k-points, spin-polarised) on 16 vCPUs (Intel Xeon), summing to 52 s.", "The learned potential PET-OMat, finite-difference Hessian to precondition DFT's relaxation, 2 runs (3 atoms): 10 to 11 s each on 4 vCPUs (AMD EPYC).", "VASP, PBEsol relaxation, 2 runs (3 atoms, 3 steps): 28 s (392 k-points) and 58 s (2,366 k-points) on 16 vCPUs.", "VASP, PBEsol single point with band energies (3 atoms, 891 k-points, bands at 152 k-points): 22 s on 16 vCPUs (Intel Xeon).", "Together these used 44 vCPU-minutes."]}}